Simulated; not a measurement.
{"formula": "Cs3NaHg2H8", "space_group": "P-3m1", "property": "band gap", "method": {"name": "HSE06, without phonons or spin–orbit coupling, but for the values that name the coupling", "program": "dft", "known_error": "In our tests on 150 semiconductors to which it gave 1 to 4 eV, HSE06 missed the measured gap by 0.3 eV on average, and was up to about 1 eV too narrow in ionic ones."}, "notes": ["The change that spin–orbit coupling makes to the gap is from HSE06 made self-consistent with it."], "structure": {"cell": {"a": 6.351, "c": 8.488}, "sites": [["Cs", "1a", 0, 0, 0], ["Cs", "2d", "1/3", "2/3", 0.3169], ["Na", "1b", 0, 0, 0.5], ["Hg", "2d", "1/3", "2/3", 0.7555], ["H", "2d", "1/3", "2/3", 0.9602], ["H", "6i", 0.1807, 0.8193, 0.6658]], "relaxed_in": "r²SCAN", "starting_structure": "a calculated one from the Alexandria database"}, "values": {"band_gap_eV": 3.96, "gap_type": "indirect", "valence_top_at": "L", "conduction_bottom_at": "Γ", "least_direct_gap_eV": 4.01, "least_direct_gap_at": "Γ", "band_gap_with_spin_orbit_eV": 3.93, "least_direct_gap_with_spin_orbit_eV": 3.98}, "ground_state": {"method": "r²SCAN", "program": "dft", "energy_above_hull_meV_per_atom": 29, "band_gap_eV": 3.39, "band_gap_with_spin_orbit_eV": 3.37, "magnetic_order": "none"}, "run_times": {"this_property": ["HSE06 single point with band energies, 2 runs (14 atoms, 18 k-points): 8 s (bands at 1 k-point) and 14 s (bands at 3 k-points) on 16 vCPUs (Intel Xeon).", "HSE06+SOC single point with band energies (14 atoms, 18 k-points, bands at 1 k-point): 71 s on 16 vCPUs (Intel Xeon).", "Together these used 25 vCPU-minutes."]}}